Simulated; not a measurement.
{"formula": "ScMgPdAg", "space_group": "F-43m", "property": "optical response and colour of a metal", "method": {"name": "r²SCAN", "program": "dft", "known_error": "In our tests on 21 metals, its reflectance near 633 nm missed the measured one by 4 percentage points in the median, but by 19 to 28 in copper, TiN and AuAl₂, and in an earlier test by 38 in VN."}, "notes": ["The spectrum is that of independent particles, without local fields or spin–orbit coupling. The free electrons' damping isn't calculated, but taken as 0.1 eV. The transitions between bands are smeared by 0.1 eV, and their lifetimes, which would smooth peaks and dips, are left out.", "A reflectance is a flat surface's at normal incidence, and the colour is that of its mirror reflection in daylight. They and ε are means over polarisations. The film is free-standing and has that mean ε, and the sunlight is AM1.5G. The sphere is far smaller than the wavelength, and a value for a range is a mean over photon energy. The dip is the lowest clear local minimum from 390 to 750 nm, and its place is only rough.", "r²SCAN puts the filled d bands of Ag too high, so any transitions from them begin too low, in a true metal by some tenths of an eV.", "The lowest plasmon is taken as the first energy at which ε₁ rises through zero with an ε₂ under 2, or under 5 if that zero is sharp. The strongest peak of energy loss can lie far higher. Over 8 eV ε₁ often grazes zero, so the plasmon can be many eV wide, and another zero could have counted. Its energy hasn't been tested against measurement."], "values": {"unscreened_plasma_energy_of_free_electrons_eV": 6.13, "lowest_plasmon_eV": 11.3, "interband_onset_eV": null, "reflectance_percent": {"450 nm": 40, "550 nm": 43, "633 nm": 57, "650 nm": 59}, "permittivity_at_633_nm": {"ε1": -4.9, "ε2": 6.4}, "dip_in_reflectance": {"wavelength_nm": 410, "reflectance_percent": 34}, "interband_ε2": {"0.5 eV": 112, "0.75 eV": 26, "1 eV": 9.5, "1.25 eV": 5.3, "1.5 eV": 4.1, "2 eV": 6.0, "3 eV": 7.2, "5 eV": 6.7}, "plasmonic_quality_−ε1/ε2_at_633_nm": 0.77, "colour_CIELAB": {"L*": 73, "a*": 8, "b*": 8, "C*": 11}, "sunlight_absorbed_by_an_opaque_piece_percent": 31, "daylight_through_a_10_nm_film_percent": 50, "absorption_of_a_small_sphere_in_water_um2_per_um3": {"400 to 700 nm": 31, "700 to 1350 nm": 4.6}, "mean_interband_ε2_from_800_to_2500_nm": 22}, "structure": {"cell": {"a": 6.584}, "sites": [["Sc", "4a", 0, 0, 0], ["Mg", "4b", 0.5, 0.5, 0.5], ["Pd", "4c", 0.25, 0.25, 0.25], ["Ag", "4d", 0.75, 0.75, 0.75]], "relaxed_in": "r²SCAN", "starting_structure": "a calculated one from the Open Quantum Materials Database"}, "ground_state": {"method": "r²SCAN", "program": "dft", "energy_above_hull_meV_per_atom": 27, "magnetic_order": "none"}, "notes_on_the_results": {"notes": ["The mean ε₁ first rises through zero at 2.60 eV, but with an ε₂ of 7.8 that is too damped to count as a plasmon. The lowest zero that is sharp, or has little loss, is the plasmon at 11.30 eV.", "Up to 8 eV, the mean ε₂ of the transitions between bands has local peaks of 10 at 3.5 eV and 8.1 at 5.8 eV. It is already over 1 at 0.3 eV, the lowest energy that is looked at, so no onset is given. A clear window, in which it stays under 1 just above the plasmon, is looked for only where the plasmon lies under 5 eV.", "Between 0.5 and 5 eV, a small sphere of it in water absorbs with its most prominent peak at 4.36 eV, where its cross-section for each volume is 71 μm² per μm³ and ε is −1.1 + 5.5i. The sphere's plasmon needs ε₁ near −3.5 and a small ε₂."]}, "run_times": {"this_property": ["r²SCAN single point with independent-particle optics (4 atoms, 1,024 k-points, 63 bands, k·p interpolation between the k-points): 29 s on 4 vCPUs (AMD EPYC)."]}}